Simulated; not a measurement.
{"material": "amorphous SiO₂/largely crystalline HfO₂ with an oxide layer of 50% Ge and 50% Li, at 3.6×10¹⁴ cations/cm²", "family": "thinner and thicker dipole layers between amorphous silica and largely crystalline hafnia", "design": {"dopant": "Li", "codopant": "Ge", "share": 50, "cations": 4}, "added_cations_1e14_per_cm2": {"Ge": 1.81, "Li": 1.81}, "method": "Learned potentials made this structure. NEP89 quenched the two films, and PET-MAD relaxed them, and then, with every mass set to 25 u, melted the middle of the stack at 5000 K, held it at 3200 K for 4.5 ps, cooled it to 1400 K in 9 ps and then to 100 K, and relaxed it. r²SCAN at 500 eV (PAW, Γ point, dipole correction) then relaxed it for up to 12 steps, towards 0.12 eV/Å. Atoms tagged 0 stayed where the potentials put them, and those tagged 2 moved as one body. The undoped stacks' and crystalline oxides' values were calculated beforehand in the DFT code, with the same PAW files. A threshold shift is the vacuum step of a blank, which is the same stack with a layer of HfO₂, less this stack's. The blank's layer has as many cations as this one. What HSE06 adds to the blank is taken from a blank with eight. No cell was tested for whether bonds still join the silica to the hafnia.", "check_against_measurements": "At this dose the method failed its check. With La, Al and Y, mean shifts from the blank were 0.165 V off, where predicting no shift gives 0.166, though the three came out in the measured order. From the stack with no layer, which wasn't the check's zero, they were 0.05 V off. The measured values were interpolated or scaled from other doses, and the other elements and quantities are unchecked at this one. No measured shift was compared for Ge. No measured shift was compared for Li.", "limits": "There is no silicon channel, gate metal or fixed charge, and the layer was put at the interface by hand. The potentials have no explicit long-range electrostatics. PET-MAD's energies favour large dipoles more than r²SCAN's do, so it probably exaggerates differences between layers. The slab's free faces can set its gap. The melt's height is fixed by an assumed volume for each oxide, which the added thickness mostly repeats.", "note": "This is one small glass. Its step scatters from glass to glass by 0.6 to 1.2 V, depending on the layer, so only the mean of many is a prediction. A state's shares are as the DFT code divides it among the atoms, and another division would give other shares.", "zero_of_the_shifts": "The blank only adds HfO₂ to HfO₂, which should shift nothing, yet its vacuum step lies 0.21 ± 0.05 V from that of the stack with no layer, for an unknown cause. So the zero of these shifts is unsure by about that much, and those from the blank were mostly more negative than the measured ones.", "threshold_shift_of_all_cells_V": {"mean": -0.476, "standard_error": 0.076, "cells": 126, "mean_from_the_stack_with_no_layer": -0.257}, "r2SCAN": {"vacuum_step_hafnia_less_silica_eV": -0.975, "slab_gap_eV": 1.118, "highest_filled_state_shares": {"O": 0.95, "Si": 0.05, "Hf": 0.0, "Ge": 0.0, "Li": 0.0}, "lowest_empty_state_shares": {"O": 0.53, "Si": 0.47, "Hf": 0.0, "Ge": 0.0, "Li": 0.0}, "threshold_shift_V": -0.145, "largest_force_left_eV_per_angstrom": 0.112, "dopants": {"Ge": {"effective_coordination_number": 3.98, "oxygen_bond_angstrom": 1.761, "share_of_its_oxygens_on_Si": 0.14, "share_of_its_oxygens_on_Hf": 0.71}, "Li": {"effective_coordination_number": 3.51, "oxygen_bond_angstrom": 2.121, "share_of_its_oxygens_on_Si": 0.25, "share_of_its_oxygens_on_Hf": 1.0}}, "Si_O_Si_bridges": 45, "oxygens_on_one_Si": 5, "O_O_bonds": 0}, "HSE06_on_that_structure": {"vacuum_step_hafnia_less_silica_eV": -1.067, "slab_gap_eV": 2.154}, "structure_from_the_learned_potentials": {"cell_angstrom": [10.5, 10.5, 28.0], "elements": "O O O O Si O O Si O O O Si O O Si O O Si O O O O O O O O O O Si O Si O Si O O Si O Si O O O O Si O Si O O Si O O Si Si Si O O Si O O O O O Si Si O Si Si O Si Si Si O O O O O O O O O O O Hf Hf O Hf Hf O O O O O O O O O O O O O Hf O Hf O Hf O O O Hf O O O O Hf O O O O O Hf O Hf O Hf Hf Hf Hf Hf Hf Hf Hf O O O Hf Hf O O Hf O O O Hf O Hf O Ge Li Li O O Ge O O", "tags": "101111010100111100110011010010011000100010010101010101110000000101001001112111112221212111222121222222121211122211112212112111112122122222221112111111111", "positions_angstrom": [[1.447, 1.967, 10.074], [8.316, 8.392, 5.66], [5.073, 4.173, 11.901], [3.066, 2.532, 12.134], [1.565, 2.03, 11.717], [9.051, 4.924, 12.59], [6.318, 6.711, 5.481], [4.629, 2.595, 11.694], [1.421, 1.264, 5.735], [7.703, 10.326, 12.047], [6.534, 1.057, 6.16], [5.37, 5.598, 6.173], [4.083, 9.75, 10.456], [4.053, 5.122, 9.88], [8.552, 8.999, 11.644], [1.68, 4.176, 14.339], [9.181, 1.003, 5.802], [1.27, 0.757, 9.032], [8.216, 7.66, 12.441], [8.267, 2.426, 12.274], [0.269, 9.429, 5.936], [5.67, 9.144, 5.968], [2.811, 5.543, 12.299], [3.315, 7.535, 9.235], [2.613, 5.385, 7.776], [7.157, 6.131, 14.052], [7.86, 4.992, 8.338], [8.038, 2.604, 7.518], [4.191, 5.506, 11.448], [3.978, 0.631, 5.936], [2.709, 4.539, 6.392], [9.32, 6.22, 10.174], [3.566, 8.175, 10.705], [3.137, 3.019, 6.689], [5.168, 0.045, 8.234], [8.206, 8.943, 8.56], [1.221, 9.876, 9.826], [0.126, 0.5, 6.319], [1.202, 4.577, 5.8], [2.591, 0.856, 8.105], [0.347, 2.94, 12.225], [9.595, 8.329, 7.982], [6.825, 8.054, 6.243], [4.605, 7.126, 11.438], [2.78, 1.459, 6.604], [4.563, 1.902, 10.136], [8.992, 4.563, 5.998], [8.587, 6.318, 13.285], [10.44, 6.802, 6.008], [5.743, 1.688, 12.419], [10.389, 5.257, 6.48], [1.131, 9.596, 11.442], [3.793, 6.082, 8.617], [10.146, 9.225, 11.858], [9.314, 3.618, 10.18], [7.306, 1.226, 12.758], [3.939, 5.173, 5.504], [8.042, 10.459, 7.995], [7.034, 8.044, 7.872], [0.086, 0.824, 7.931], [4.993, 6.322, 7.574], [9.786, 8.22, 6.366], [7.77, 4.099, 6.988], [8.11, 8.88, 10.118], [9.235, 4.966, 9.207], [4.336, 0.476, 9.486], [6.305, 4.276, 6.33], [5.329, 0.082, 6.61], [9.361, 3.535, 11.8], [7.97, 1.132, 6.883], [10.423, 5.112, 8.115], [2.255, 8.429, 11.638], [5.658, 1.482, 16.919], [0.246, 2.734, 16.4], [5.752, 7.051, 22.464], [10.258, 5.314, 16.87], [4.713, 3.138, 18.87], [7.601, 5.69, 16.712], [4.428, 0.104, 18.871], [1.89, 3.108, 18.576], [8.515, 1.799, 20.702], [1.795, 8.796, 22.091], [4.381, 0.048, 20.991], [2.115, 6.961, 15.009], [9.629, 3.549, 20.991], [6.372, 5.713, 18.502], [5.793, 5.294, 20.508], [4.409, 8.444, 16.653], [9.646, 6.739, 14.448], [7.156, 9.146, 16.532], [8.194, 7.045, 22.517], [2.943, 0.047, 22.515], [3.266, 5.298, 20.703], [7.421, 3.419, 15.467], [0.502, 7.049, 22.463], [2.373, 4.831, 16.847], [5.752, 3.547, 22.466], [0.545, 8.795, 20.506], [2.943, 3.547, 22.519], [1.794, 5.297, 22.091], [8.194, 0.046, 22.515], [7.047, 8.796, 22.092], [3.098, 2.247, 16.061], [1.795, 1.795, 22.091], [8.513, 1.785, 17.346], [0.543, 5.298, 20.504], [9.805, 10.447, 18.9], [0.318, 7.048, 16.051], [7.064, 7.57, 18.578], [3.266, 1.798, 20.702], [8.517, 8.796, 20.702], [8.514, 5.298, 20.701], [8.723, 8.786, 18.278], [7.327, 3.847, 18.479], [9.913, 3.643, 18.834], [7.112, 10.445, 18.604], [8.194, 3.549, 22.518], [5.793, 1.789, 20.509], [3.563, 6.696, 16.837], [0.542, 1.788, 20.507], [3.442, 1.77, 17.976], [9.793, 8.611, 16.58], [7.046, 1.795, 22.093], [5.568, 8.978, 18.207], [8.743, 3.874, 16.942], [1.021, 5.008, 18.452], [0.25, 1.69, 18.313], [6.253, 4.973, 15.335], [4.38, 3.548, 20.995], [6.547, 1.984, 18.666], [2.943, 7.047, 22.516], [5.794, 8.795, 20.508], [1.82, 0.54, 18.055], [9.631, 0.048, 20.99], [7.046, 5.297, 22.093], [3.266, 8.797, 20.701], [0.503, 3.549, 22.46], [4.381, 7.049, 20.992], [5.753, 0.048, 22.464], [0.502, 0.047, 22.463], [1.729, 7.033, 17.756], [7.278, 0.607, 16.212], [5.122, 5.343, 17.025], [9.631, 7.048, 20.989], [9.68, 7.159, 18.932], [2.699, 5.569, 14.049], [1.489, 9.146, 18.8], [7.871, 7.615, 15.564], [1.511, 0.476, 12.212], [7.405, 0.867, 14.308], [1.828, 3.405, 15.915], [4.3, 5.583, 14.73], [4.559, 7.03, 18.822]]}, "structure_after_r2SCAN": {"cell_angstrom": [10.5, 10.5, 28.0], "elements": "O O O O Si O O Si O O O Si O O Si O O Si O O O O O O O O O O Si O Si O Si O O Si O Si O O O O Si O Si O O Si O O Si Si Si O O Si O O O O O Si Si O Si Si O Si Si Si O O O O O O O O O O O Hf Hf O Hf Hf O O O O O O O O O O O O O Hf O Hf O Hf O O O Hf O O O O Hf O O O O O Hf O Hf O Hf Hf Hf Hf Hf Hf Hf Hf O O O Hf Hf O O Hf O O O Hf O Hf O Ge Li Li O O Ge O O", "tags": "101111010100111100110011010010011000100010010101010101110000000101001001112111112221212111222121222222121211122211112212112111112122122222221112111111111", "positions_angstrom": [[1.468, 1.939, 10.09], [8.316, 8.392, 5.66], [5.01, 4.078, 11.915], [3.05, 2.382, 12.179], [1.53, 1.957, 11.736], [8.924, 4.742, 12.577], [6.318, 6.711, 5.481], [4.61, 2.493, 11.738], [1.421, 1.264, 5.735], [7.662, 10.141, 12.15], [6.534, 1.057, 6.16], [5.37, 5.598, 6.173], [4.148, 9.67, 10.496], [4.041, 5.103, 9.876], [8.51, 8.843, 11.646], [1.616, 3.907, 14.354], [9.181, 1.003, 5.802], [1.27, 0.757, 9.032], [8.142, 7.515, 12.451], [8.266, 2.237, 12.192], [0.269, 9.429, 5.936], [5.67, 9.144, 5.968], [2.738, 5.386, 12.314], [3.344, 7.525, 9.25], [2.613, 5.385, 7.776], [7.075, 5.942, 14.064], [7.86, 4.992, 8.338], [8.038, 2.604, 7.518], [4.125, 5.41, 11.464], [3.978, 0.631, 5.936], [2.709, 4.539, 6.392], [9.297, 6.146, 10.224], [3.563, 8.114, 10.747], [3.137, 3.019, 6.689], [5.168, 0.045, 8.234], [8.206, 8.943, 8.56], [1.198, 9.862, 9.809], [0.126, 0.5, 6.319], [1.202, 4.577, 5.8], [2.591, 0.856, 8.105], [0.308, 2.88, 12.192], [9.595, 8.329, 7.982], [6.825, 8.054, 6.243], [4.532, 7.033, 11.513], [2.78, 1.459, 6.604], [4.569, 1.837, 10.171], [8.992, 4.563, 5.998], [8.494, 6.144, 13.262], [10.44, 6.802, 6.008], [5.729, 1.577, 12.445], [10.389, 5.257, 6.48], [1.073, 9.522, 11.412], [3.793, 6.082, 8.617], [10.11, 9.07, 11.817], [9.294, 3.527, 10.107], [7.295, 1.089, 12.776], [3.939, 5.173, 5.504], [8.042, 10.459, 7.995], [7.034, 8.044, 7.872], [0.086, 0.824, 7.931], [4.993, 6.322, 7.574], [9.786, 8.22, 6.366], [7.77, 4.099, 6.988], [8.067, 8.872, 10.113], [9.235, 4.966, 9.207], [4.401, 0.403, 9.542], [6.305, 4.276, 6.33], [5.329, 0.082, 6.61], [9.309, 3.417, 11.723], [7.97, 1.132, 6.883], [10.423, 5.112, 8.115], [2.228, 8.391, 11.622], [5.506, 1.192, 16.961], [0.094, 2.489, 16.447], [5.593, 6.778, 22.522], [10.104, 5.062, 16.908], [4.554, 2.846, 18.921], [7.469, 5.472, 16.776], [4.264, -0.17, 18.926], [1.73, 2.839, 18.63], [8.356, 1.527, 20.759], [1.636, 8.524, 22.148], [4.222, -0.225, 21.049], [1.991, 6.69, 15.048], [9.47, 3.277, 21.049], [6.21, 5.453, 18.551], [5.634, 5.022, 20.566], [4.27, 8.162, 16.696], [9.552, 6.528, 14.446], [7.017, 8.912, 16.555], [8.035, 6.773, 22.574], [2.783, -0.226, 22.572], [3.107, 5.025, 20.76], [7.272, 3.224, 15.508], [0.342, 6.777, 22.52], [2.219, 4.558, 16.89], [5.593, 3.274, 22.524], [0.385, 8.523, 20.563], [2.784, 3.274, 22.576], [1.635, 5.024, 22.148], [8.034, -0.226, 22.572], [6.888, 8.524, 22.149], [2.921, 1.956, 16.111], [1.636, 1.522, 22.148], [8.333, 1.531, 17.388], [0.384, 5.025, 20.562], [9.643, 10.18, 18.951], [0.188, 6.78, 16.081], [6.897, 7.317, 18.631], [3.106, 1.526, 20.76], [8.358, 8.524, 20.759], [8.355, 5.026, 20.758], [8.572, 8.51, 18.334], [7.156, 3.584, 18.527], [9.749, 3.381, 18.882], [6.949, 10.169, 18.662], [8.034, 3.276, 22.576], [5.634, 1.516, 20.566], [3.426, 6.416, 16.889], [0.383, 1.516, 20.564], [3.276, 1.494, 18.024], [9.647, 8.319, 16.641], [6.886, 1.523, 22.15], [5.411, 8.72, 18.251], [8.584, 3.632, 17.001], [0.862, 4.746, 18.501], [0.093, 1.423, 18.362], [6.158, 4.796, 15.362], [4.221, 3.276, 21.052], [6.39, 1.702, 18.714], [2.784, 6.774, 22.574], [5.634, 8.522, 20.566], [1.653, 0.268, 18.113], [9.472, -0.224, 21.047], [6.886, 5.024, 22.15], [3.106, 8.525, 20.759], [0.343, 3.276, 22.518], [4.222, 6.776, 21.049], [5.594, -0.224, 22.522], [0.342, -0.225, 22.52], [1.577, 6.75, 17.8], [7.133, 0.367, 16.218], [4.986, 5.066, 17.064], [9.472, 6.775, 21.047], [9.521, 6.886, 18.993], [2.602, 5.328, 14.065], [1.289, 8.862, 18.836], [7.779, 7.42, 15.572], [1.401, 0.401, 12.205], [7.367, 0.791, 14.346], [1.682, 3.143, 15.943], [4.194, 5.345, 14.762], [4.398, 6.751, 18.875]]}, "run_times": ["melt and quench of 2 cells with the learned potential PET-MAD, 64 runs (153 atoms): 1,897 to 5,195 s each on 4 vCPUs (AMD EPYC, Intel Xeon).", "r²SCAN relaxation, 127 runs (153 atoms): 91 to 842 s each on 16 vCPUs (AMD EPYC, Intel Xeon).", "HSE06 single point, 4 runs (153 atoms): 380 to 517 s each on 16 vCPUs (AMD EPYC)."]}